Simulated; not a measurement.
{"formula": "Ca6Zn5Ge", "space_group": "Cmmm", "property": "optical response and colour of a metal", "method": {"name": "r²SCAN", "program": "dft", "known_error": "In our tests on 21 metals, its reflectance near 633 nm missed the measured one by 4 percentage points in the median, but by 19 to 28 in copper, TiN and AuAl₂, and in an earlier test by 38 in VN."}, "notes": ["The spectrum is that of independent particles, without local fields or spin–orbit coupling. The free electrons' damping isn't calculated, but taken as 0.1 eV. The transitions between bands are smeared by 0.1 eV, and their lifetimes, which would smooth peaks and dips, are left out.", "A reflectance is a flat surface's at normal incidence, and the colour is that of its mirror reflection in daylight. They and ε are means over polarisations. The film is free-standing and has that mean ε, and the sunlight is AM1.5G. The sphere is far smaller than the wavelength, and a value for a range is a mean over photon energy.", "The lowest plasmon is taken as the first energy at which ε₁ rises through zero with an ε₂ under 2, or under 5 if that zero is sharp. The strongest peak of energy loss can lie far higher. Over 8 eV ε₁ often grazes zero, so the plasmon can be many eV wide, and another zero could have counted. Its energy hasn't been tested against measurement."], "values": {"unscreened_plasma_energy_of_free_electrons_eV": 4.2, "least_unscreened_plasma_energy_over_polarisations_eV": 3.73, "polarisation_of_plasmon_and_onset": "along a", "lowest_plasmon_eV": 11.94, "interband_onset_eV": null, "reflectance_percent": {"450 nm": 55, "550 nm": 55, "633 nm": 60, "650 nm": 61}, "permittivity_at_633_nm": {"ε1": -6.7, "ε2": 9.8}, "interband_ε2": {"0.5 eV": 86, "0.75 eV": 34, "1 eV": 23, "1.25 eV": 17, "1.5 eV": 12, "2 eV": 9.5, "3 eV": 6.1, "5 eV": 4.3}, "plasmonic_quality_−ε1/ε2_at_633_nm": 0.68, "colour_CIELAB": {"L*": 80, "a*": 2, "b*": 1, "C*": 2}, "sunlight_absorbed_by_an_opaque_piece_percent": 33, "daylight_through_a_10_nm_film_percent": 39, "width_of_hyperbolic_range_eV": 0.0, "absorption_of_a_small_sphere_in_water_um2_per_um3": {"400 to 700 nm": 31, "700 to 1350 nm": 6.0}, "mean_interband_ε2_from_800_to_2500_nm": 28}, "structure": {"cell": {"a": 5.14, "b": 15.48, "c": 7.295}, "sites": [["Ca", "4k", 0, 0, 0.2539], ["Ca", "8n", 0, 0.3355, 0.2495], ["Zn", "2b", 0.5, 0, 0], ["Zn", "4i", 0, 0.1674, 0], ["Zn", "4j", 0, 0.1737, 0.5], ["Ge", "2c", 0.5, 0, 0.5]], "relaxed_in": "r²SCAN", "starting_structure": "a calculated one from the Alexandria database"}, "ground_state": {"method": "r²SCAN", "program": "dft", "energy_above_hull_meV_per_atom": 68, "magnetic_order": "none"}, "notes_on_the_results": {"notes": ["The free electrons' plasma energy is 4.20 eV (4.5 along a, 4.3 along b and 3.7 along c). The plasmon is given for light polarised along a, where the crystal conducts best. With the transitions between bands, the lowest plasmon lies at 11.94 eV, where that polarisation's ε₁ rises through zero and ε₂, with the free electrons' part, is 0.25.", "Up to 8 eV, the mean ε₂ of the transitions between bands has a local peak of 2.4 at 7.6 eV. For light polarised along a, the ε₂ of the transitions between bands is already over 1 at 0.3 eV, the lowest energy that is looked at, so no onset is given. A clear window, in which it stays under 1 just above the plasmon, is looked for only where the plasmon lies under 5 eV.", "At 633 nm, depending on the polarisation, it reflects 59% along a, 58% along b and 63% along c, a contrast of 5 points.", "The absorption of a small sphere of it in water has no strong, clear peak between 0.5 and 5 eV, but rises to 112 μm² per μm³ by 5 eV. The sphere's plasmon needs ε₁ near −3.5 and a small ε₂."]}, "run_times": {"this_property": ["r²SCAN single point with independent-particle optics (12 atoms, 192 k-points, 96-point k-mesh for the optics, 179 bands, k·p interpolation between the k-points): 2.2 min on 4 vCPUs (AMD EPYC)."]}}